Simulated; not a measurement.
{"formula": "Y3RhPt2ZnSn2", "space_group": "Amm2", "property": "Bader charges", "method": {"name": "r²SCAN, with Bader's analysis of the density", "program": "our DFT code", "known_error": "In our tests on over 100 crystals, our DFT code's and VASP's mean charges of an element differed by 0.01 e in the median, and by about 0.3 e at most, in perchlorates, where our DFT code's match a calculation with all the electrons."}, "notes": ["A Bader charge is not an oxidation state: in a salt it's usually smaller, and in an alloy it also counts how the atoms share the space.", "Our own script averages the atoms' charges, and gives any maximum of the density on a bond between two like atoms of a non-metal or metalloid to those atoms.", "Electrons between the atoms, as in an electride, count as an atom's unless the density has a maximum there.", "The values leave out spin–orbit coupling."], "values": {"mean_charges_e": {"Y": 1.74, "Rh": -1.23, "Pt": -1.85, "Zn": -0.13, "Sn": -0.07}, "mean_basin_volumes_Å3": {"Y": 15.0, "Rh": 22.0, "Pt": 28.1, "Zn": 17.3, "Sn": 23.0}}, "structure": {"cell": {"a": 3.8, "b": 13.026, "c": 7.536}, "sites": [["Y", "2a", 0, 0, 0], ["Y", "4d", 0, 0.1971, 0.3736], ["Rh", "2a", 0, 0, 0.5745], ["Pt", "4e", 0.5, 0.1664, 0.0798], ["Zn", "2b", 0.5, 0, 0.3194], ["Sn", "4e", 0.5, 0.1263, 0.7073]], "relaxed_in": "r²SCAN", "starting_structure": "a calculated one from the Open Quantum Materials Database"}, "ground_state": {"method": "r²SCAN", "program": "our DFT code", "energy_above_hull_meV_per_atom": 28, "magnetic_order": "none"}, "run_times": {"this_property": ["Our DFT code, r²SCAN single point with Bader charges (9 atoms, 480 k-points): 40 s on 4 vCPUs (AMD EPYC)."]}}